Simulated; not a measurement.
{"formula": "La6NbO12", "space_group": "R-3", "property": "Bader charges", "method": {"name": "r²SCAN, with Bader's analysis of the density", "program": "our DFT code", "known_error": "In our tests on over 100 crystals, our DFT code's and VASP's mean charges of an element differed by 0.01 e in the median, and by about 0.3 e at most, in perchlorates, where our DFT code's match a calculation with all the electrons."}, "notes": ["A Bader charge is not an oxidation state: in a salt it's usually smaller, and in an alloy it also counts how the atoms share the space.", "Our own script averages the atoms' charges, and gives any maximum of the density on a bond between two like atoms of a non-metal or metalloid to those atoms.", "Electrons between the atoms, as in an electride, count as an atom's unless the density has a maximum there.", "The remaining notes are on the crystal's structure and ground state.", "Without a U, r²SCAN can turn an insulating oxide or halide with moments into a metal.", "r²SCAN can give a metal moments that are too large, or that the real one lacks, and can choose the wrong order."], "values": {"mean_charges_e": {"La": 2.14, "Nb": 2.87, "O": -1.31}, "mean_basin_volumes_Å3": {"La": 18.7, "Nb": 9.4, "O": 15.3}}, "structure": {"cell": {"a": 10.327, "c": 9.919}, "sites": [["La", "18f", 0.0528, 0.2604, 0.6535], ["Nb", "3a", 0, 0, 0], ["O", "18f", 0.0392, 0.2276, 0.4041], ["O", "18f", 0.0409, 0.184, 0.8937]], "relaxed_in": "r²SCAN", "starting_structure": "a calculated one from the Alexandria database"}, "ground_state": {"method": "r²SCAN", "program": "our DFT code", "energy_above_hull_meV_per_atom": 51, "magnetic_order": "ferromagnetic"}, "notes_on_the_results": {"notes": ["The remaining notes are on the crystal's structure and ground state.", "The ground state's Fermi level lies less than 0.1 eV below a gap of about 3.9 eV, with 1 hole between them for every 19 atoms."]}, "run_times": {"this_property": ["Our DFT code, r²SCAN single point with Bader charges (19 atoms, 320 k-points, spin-polarised): 40 s on 16 vCPUs (AMD EPYC)."]}}